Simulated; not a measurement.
{"formula": "TiV2P", "space_group": "Cmcm", "property": "plasma frequency and Fermi velocity", "method": {"name": "r²SCAN", "program": "The DFT code and BoltzTraP2 26.3.1", "known_error": "In our tests on 28 metals, its plasma frequencies missed the measured ones by 13% in the median and were mostly too high, most of all in the magnets Fe and FeSn, at 1.7 and 2.6 times the measured."}, "notes": ["BoltzTraP2 interpolated the bands from 810 irreducible k-points. The sums over the Fermi surface are at 300 K, without spin–orbit coupling. The plasma frequency is Drude's, unscreened. All electrons are taken to have one mean free path λ, which isn't calculated. Correlations that make electrons heavier are left out."], "values": {"plasma_frequency_eV": 3.48, "rms_fermi_velocity_1e5_m_per_s": 3.53, "resistivity_times_mean_free_path_1e-16_ohm_m2": 14.9, "lowest_plasma_frequency_eV": 3.24, "highest_plasma_frequency_eV": 3.86, "resistivity_times_mean_free_path_along_best_axis_1e-16_ohm_m2": 13.4, "resistivity_times_mean_free_path_along_worst_axis_1e-16_ohm_m2": 15.9}, "structure": {"cell": {"a": 3.265, "b": 9.085, "c": 7.386}, "sites": [["Ti", "4c", 0, 0.0418, 0.25], ["V", "8f", 0, 0.3516, 0.0517], ["P", "4c", 0, 0.7547, 0.25]], "relaxed_in": "r²SCAN", "starting_structure": "a calculated one from the Alexandria database"}, "ground_state": {"method": "r²SCAN", "program": "dft", "energy_above_hull_meV_per_atom": 50, "magnetic_order": "none"}, "notes_on_the_results": {"notes": ["The plasma frequency is 3.86 eV along c, 3.31 along a and 3.24 along b, with a root mean square of 3.48. On their own k-mesh, these sums have 0.51 states per eV and atom at the Fermi level.", "The resistivity times λ is 13.4 × 10⁻¹⁶ Ω m² along c, 15.7 along a and 15.9 along b, with a harmonic mean of 14.9."]}, "run_times": {"this_property": ["r²SCAN single point with band energies (8 atoms, 432 k-points, bands at 144 k-points): 17 s on 4 vCPUs (AMD EPYC).", "r²SCAN single point with band energies, 4 runs (8 atoms, 432 k-points): from 8 s (bands at 333 k-points) to 12 s (bands at 810 k-points) on 16 vCPUs (AMD EPYC), summing to 40 s.", "BoltzTraP2, band interpolation and Boltzmann transport, 3 runs (8 atoms, 6 bands): from 3 s (144 irreducible k-points) to 6 s (810 irreducible k-points) on 4 vCPUs (AMD EPYC), summing to 14 s.", "Together these used 13 vCPU-minutes."]}}